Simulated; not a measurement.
{"formula": "C5H3CuIN3S", "space_group": "P2_1/c", "property": "effective masses", "method": {"name": "r²SCAN+rVV10 without spin–orbit coupling or phonons, as the bare bands' conductivity masses, averaged over each edge's carriers at 300 K", "program": "The DFT code and BoltzTraP2 26.3.1"}, "notes": ["The layers lie in the bc plane.", "A carrier's mass is the harmonic mean over directions.", "The distance to the next band is the least at one k-point, among the states within 0.1 eV of the edge.", "Values are capped at 50 mₑ. A heavier mass is only rough, and the interpolation's noise can make it far too light.", "Coordinates of k are in the reciprocal axes of the conventional cell.", "The remaining notes are on the crystal's structure and ground state.", "r²SCAN+rVV10 puts Cu's and Ag's filled d levels too high, so such a compound's gap is typically 0.6 to 1.1 eV too narrow, and can close."], "caution": "Some of these results are doubtful; see the notes after them.", "values": {"electron_mass_mₑ": 7.0, "electron_masses_by_direction_mₑ": {"along b": 5.7, "at 12° from [10−1]": 6.2, "at 8° from [101]": 10}, "electron_mass_within_layers_mₑ": 6.7, "electron_density_of_states_mass_mₑ": 6.9, "effective_density_of_conduction_states_at_300_K_per_cm3": 4.5e+20, "conduction_bottom_at": "zone-boundary point k = (0.5, 0, −0.5)", "distance_to_the_next_conduction_band_eV": 0.0, "hole_mass_mₑ": 4.7, "hole_masses_by_direction_mₑ": {"along b": 2.6, "along c": 3.9, "normal to the bc plane": "over 50"}, "hole_mass_within_layers_mₑ": 3.1, "hole_density_of_states_mass_mₑ": 5.8, "effective_density_of_valence_states_at_300_K_per_cm3": 3.5e+20, "valence_top_at": "zone-boundary point k = (0.5, 0, 0)", "distance_to_the_next_valence_band_eV": 0.0}, "structure": {"cell": {"a": 10.358, "b": 7.543, "c": 10.98, "beta": 106.46}, "sites": [["Cu", "4e", 0.0496, 0.1494, 0.0635], ["C", "4e", 0.0647, 0.7057, 0.7293], ["C", "4e", 0.2114, 0.0744, 0.4919], ["C", "4e", 0.2622, 0.1457, 0.9392], ["C", "4e", 0.3018, 0.0051, 0.4326], ["C", "4e", 0.3529, 0.2187, 0.881], ["N", "4e", 0.0148, 0.7537, 0.8068], ["N", "4e", 0.1922, 0.2501, 0.4959], ["N", "4e", 0.3734, 0.1087, 0.3775], ["H", "4e", 0.1548, 0.5106, 0.0375], ["H", "4e", 0.2454, 0.004, 0.9397], ["H", "4e", 0.3181, 0.6369, 0.9301], ["S", "4e", 0.1359, 0.6405, 0.6211], ["I", "4e", 0.4632, 0.0516, 0.7941]], "relaxed_in": "r²SCAN+rVV10", "starting_structure": "a measured one from the Crystallography Open Database"}, "ground_state": {"method": "r²SCAN+rVV10", "program": "dft", "energy_above_hull_meV_per_atom": 345, "magnetic_order": "none"}, "notes_on_the_results": {"notes": ["Two bands meet at the conduction bottom, to within 5 meV.", "Holes, whose edge lies at the zone-boundary point k = (0.5, 0, 0): 2.63 mₑ along b, 3.92 along c and 180 normal to the bc plane, with a harmonic mean of 4.68. Within the layers the mass runs from 2.63 mₑ along b to 3.92 along c, with a harmonic mean of 3.15. Their density-of-states mass, with all bands and valleys, is 5.78 mₑ. At the edge's own wavevector, the next band lies 0.06 eV lower. Among the states within 0.1 eV of the edge, that vertical distance falls to zero.", "HSE06 puts the valence top at Γ, so the holes' masses may differ from these.", "The gap of these bands, 1.34 eV, is well under HSE06's with spin–orbit coupling, 2.39, so their edges may be other states than the real ones, or have other shapes.", "The remaining notes are on the crystal's structure and ground state.", "Its volume ends 6% smaller than in the measured structure from which it began. The calculation leaves out thermal and zero-point expansion."], "on_the_method": {"known_error": "We have no test on bands as narrow as its electrons' and holes', whose masses depend strongly on the functional, and whose real carriers often hop as small polarons."}}, "run_times": {"this_property": ["r²SCAN+rVV10 single point with band energies, 6 runs (56 atoms, 18 k-points): from 12 s (bands at 2 k-points) to 1.8 min (bands at 320 k-points) on 16 vCPUs (AMD EPYC), summing to 5.0 min.", "BoltzTraP2, band interpolation and Boltzmann transport (56 atoms, 8 bands, 204 irreducible k-points): 3 s on 4 vCPUs (AMD EPYC).", "Together these used 79 vCPU-minutes."]}}